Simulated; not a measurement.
{"formula": "BiSbO4", "space_group": "C2/c", "property": "relaxed structure and ground state", "method": {"name": "MS2", "program": "VASP 6.6.1", "in_general": "The crystal is relaxed with density functional theory in VASP, a plane-wave PAW code, using MS2, a meta-GGA functional, with spin. DFT starts from a learned potential's guess (PET-MAD or PET-OMat) where that lies near the starting structure, and from the starting structure too where the guess goes far. A few collinear magnetic orders are tried wherever a moment survives, and the relaxation keeps the starting symmetry unless such an order lowers it. All this is at 0 K, for perfectly ordered crystals, without zero-point energy, spin–orbit coupling, a Hubbard U or long-range dispersion forces. VASP gives the energies, forces and stresses, and our own optimiser moves the atoms and the cell, with the stress corrected for the finite cutoff. In our tests, runs on one structure settled in states up to 0.17 eV per atom apart, and volumes were up to 8% too small.", "caveats": ["Spin–orbit coupling, which is left out, may narrow this gap. In our tests on 266 insulators with bismuth, pooled over methods from PBE and r²SCAN to hybrids and G₀W₀, it took 0.45 eV off the gap in the median, and up to 1.7."]}, "values": {"volume_Å3_per_atom": 13.1, "density_g_per_cm3": 8.34, "formation_energy_eV_per_atom": -1.41, "band_gap_eV": 3.05, "least_direct_gap_eV": 3.13, "magnetic_order": "none"}, "structure": {"cell": {"a": 12.029, "b": 4.923, "c": 5.505, "beta": 105.28}, "sites": [["Bi", "4e", 0, 0.242, 0.25], ["Sb", "4c", 0.25, 0.25, 0], ["O", "8f", 0.0958, 0.0905, 0.9635], ["O", "8f", 0.1851, 0.4574, 0.6786]], "relaxed_in": "MS2", "starting_structure": "a measured one from the Crystallography Open Database", "before_relaxation": {"space_group": "C2/c", "cell": {"a": 12.029, "b": 4.878, "c": 5.452, "beta": 105.29}, "sites": [["Bi", "4e", 0, 0.2375, 0.25], ["Sb", "4c", 0.25, 0.25, 0], ["O", "8f", 0.095, 0.091, 0.966], ["O", "8f", 0.188, 0.458, 0.678]]}}, "measured": ["Measured at 293 K: a = 12.029 Å, b = 4.878 Å, c = 5.452 Å and β = 105.29° (Acta Chemica Scandinavica, 1995; COD 1558107). The relaxed volume is 1.9% larger. In the measured cell, the relaxed fractional coordinates put every atom within 0.04 Å of its measured place."], "notes_on_the_results": {"notes": ["Relaxed BiSbO₄: space group C2/c, 12 atoms in the primitive cell, 13.10 Å³ per atom, 8.34 g/cm³", "Neighbours: Bi has 8 O (4 at 2.16 to 2.31 and 4 at 2.79 to 2.98 Å). Sb has 6 O (2 at 1.97 and 4 at 2.01 Å) [SbO₆ octahedron, angles 82 to 98°]. O1 has 1 Sb at 1.97 Å and 2 Bi at 2.16 and 2.31 Å. O2 has 2 Sb at 2.01 Å (133° apart) and 2 Bi at 2.79 and 2.98 Å. The shortest Bi–Sb distance is 3.62 Å, Bi–Bi 3.64 Å and Sb–Sb 3.69 Å.", "Formation energy: −1.410 eV per atom, from rhombohedral Bi (space group R-3m), rhombohedral Sb (space group R-3m) and O₂ molecules.", "Magnetism: no moments survive from a start with parallel spins.", "Band gap (MS2): 3.05 eV, indirect, from a point near k = (0.27, 0.4, 0.16) to the zone-boundary point k = (1, 0, 0). The least direct gap is 3.13 eV, at a point near k = (0.8, 0, 0.01). Spin–orbit coupling, which is left out, may narrow this gap. In our tests on 266 insulators with bismuth, pooled over methods from PBE and r²SCAN to hybrids and G₀W₀, it took 0.45 eV off the gap in the median, and up to 1.7. Here k is in the reciprocal axes of the conventional cell."]}, "run_times": {"this_calculation": ["VASP, MS2 single point, 2 runs (12 atoms): 3.0 min (36 k-points, spin-polarised, light settings) and 6.2 min (128 k-points) on 4 vCPUs (AMD EPYC).", "The learned potential PET-OMat, finite-difference Hessian to precondition DFT's relaxation (12 atoms): 10 s on 4 vCPUs (AMD EPYC).", "VASP, MS2 relaxation (12 atoms, 36 k-points, 3 steps): 2.0 min on 16 vCPUs (AMD EPYC).", "VASP, MS2 single point with band energies (12 atoms, 60 k-points, bands at 205 k-points): 9.0 min on 16 vCPUs (AMD EPYC).", "Together these used 3.5 vCPU-hours."]}}